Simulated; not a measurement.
{"formula": "Zr6CoGa2", "space_group": "P-62m", "property": "magnetic moments under pressure", "method": {"name": "r²SCAN, from cells of slightly less and more volume with the shape and atoms relaxed, at 0 K", "program": "dft", "known_error": "In our tests of r²SCAN on three strongly magnetic metals, the net moment's fall with pressure was within 12% of the measured one in two of them, but three times too small in YFe₂, and in 29 crystals whose d ln m/d ln V was 1 or more, another meta-GGA found no magnetic order in half, and typically differed by a factor of two in the rest."}, "notes": ["The remaining notes are on the crystal's structure and ground state.", "r²SCAN puts the magnetic metals Cr, Fe and Co too low in energy beside many of their compounds, so one that has been made can seem unstable, most of all where that element is among its competing phases."], "caution": "The crystal's structure or ground state is in some doubt; see the notes after the results.", "values": {"log_moment_slope_with_log_volume": 4.16, "hydrostatic_bulk_modulus_GPa": 112}, "structure": {"cell": {"a": 7.83, "c": 3.362}, "sites": [["Zr", "3f", 0.4049, 0, 0], ["Zr", "3g", 0.7523, 0, 0.5], ["Co", "1a", 0, 0, 0], ["Ga", "2d", "1/3", "2/3", 0.5]], "relaxed_in": "r²SCAN", "starting_structure": "a calculated one from the Materials Project"}, "ground_state": {"method": "r²SCAN", "program": "dft", "energy_above_hull_meV_per_atom": 11, "magnetic_order": "ferromagnetic", "kind_of_order_is_decided_in_this_method": false}, "notes_on_the_results": {"notes": ["With 2% less and more volume (steps of 0.02 in ln V), and the shape and atoms relaxed, in the same magnetic order, the pressure changes by +2.33 and −2.17 GPa, which is a bulk modulus of 112 GPa. Each 1% of volume changes a by 0.32% and c by 0.36%.", "The integral of the spin density's size, which is 0.15 μB per atom, changes by −9.54% when squeezed and by +7.10% when stretched, so d ln m/d ln V is 4.16. The net moment changes by −0.114 and +0.081 μB per formula unit.", "The remaining notes are on the crystal's structure and ground state.", "The magnetic order is undecided, since the lowest states are too close to rank with confidence. DFT often gives a metal weak moments that the real one lacks, so this one's may not be real."]}, "run_times": {"this_property": ["r²SCAN relaxation in a fixed cell, 5 runs (9 atoms, 735 k-points, spin-polarised): from 27 s (1 step) to 66 s (4 steps) on 16 vCPUs (AMD EPYC), summing to 3.6 min."]}}